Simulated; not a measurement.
{"fragment": "NH2NH", "formula": "H3N2", "covered_by": "(EtCp)*, 4 in the cell, or 2.3 a nm²", "abbreviations": {"EtCp": "ethylcyclopentadienyl, C7H9"}, "face": "Mo(110)", "about": "Part of a network of reactions for the thermal atomic layer deposition of Mo on itself. The slab was cut from the crystal at rev-vdW-DF2's lattice (a = 3.149 Å), and is 6.7 Å thick, with its lowest 50% of atoms held. In rev-vdW-DF2's tests of this slab with Cl, CO and an adatom, a finer k-mesh than the energies' moved an energy of adsorption by up to 0.03 eV (1.5%), a wider cell (where the site was the same) by 0.02 eV (0.8%), and more held layers by 0.02 eV (0.9%), where the percentages are of those energies' mean size. ", "method": "Plane-wave PAW DFT in our DFT code. rev-vdW-DF2 made the structures and vibrations, from starts that learned potentials proposed, and r²SCAN+rVV10, optB88-vdW and RPBE are single points on those structures. optB88-vdW is close kin to rev-vdW-DF2, so their agreement shows little. RPBE has no dispersion, so it binds large fragments too weakly, to the slab and to each other. A star marks what is adsorbed. Energies are electronic, with no zero-point energy unless they say so. PET-MAD ran with D3 dispersion. The slab is Mo100, with its lowest 50 atoms held, in a cell of 1.75 nm² by 25 Å, with a dipole correction. Its k-mesh is 2×2 shifted for structures and 3×3 for energies, which are extrapolated from a Gaussian smearing of 0.2 eV. Each energy had a search for lower electronic states. rev-vdW-DF2's also tested for a magnet, and the other methods have spin only where it found one. In a bond or a structure the slab's atoms are marked (s) and the layer's (l), and z is from the slab's highest atom under the layer alone. Atoms count as bonded within 1.22 times the sum of their covalent radii plus 0.1 Å, and hollows of different stacking aren't told apart. Wavenumbers are with the slab held still, so by the reduced mass the stretch of a bond to one of its atoms is too low, by up to about half where that atom is much the lighter. The layer is held still too, so the stretch of a heavy atom's bond to one of its light atoms can be several times too low. The layer's copies are spectators, and whatever the equation names is added to them. Every structure has that same count, which stay whole on the slab but are arranged anew, and its energy is taken against the layer alone, as its own search arranged it, which needn't be the lowest way. What is added can squeeze the spectators into the rest of a small cell, which can cost more than on a wide face at this coverage. Only a metal atom that is added, bare or in a complex, may bond to spectators, and not if one of its ligands is their like. Any other bond to one counts as another species, and so as another step. Whether such a layer would form, or last at a process's temperature, isn't tested here.", "the_layer_alone_in_rev-vdW-DF2": {"copies_by_their_bonds": {"C to 1 Mo; C to 2 Mo (×4)": 3, "C to 1 Mo (×2); C to 2 Mo; C to 3 Mo (×2)": 1}}, "known_errors": ["Against 9 binding energies of H, O and small molecules on Ru, Rh and Ir, derived from measurements, the mean absolute error was 0.33 eV (29% of the mean size) in rev-vdW-DF2, 0.49 (43%) in r²SCAN+rVV10, 0.33 (29%) in optB88-vdW and 0.29 (25%) in RPBE. In rev-vdW-DF2, all of them were too strong. RPBE's error is mostly that of NH₃ and two alkanes, which it binds too weakly or not at all. In rev-vdW-DF2, 7 differences between them of over 0.2 eV (0.61 on average) were 25% off, and 100% had the right sign. So rev-vdW-DF2 missed our pass mark (0.2 eV and 25%, with differences under 50% off and 85% right in sign). Trends between faces are barely tested. No measured case had a halogen, a precursor or a large ligand, or was on Mo or a compound.", "That check is of clean faces. Among spectators only two values were checked, water's binding among O on Ru and CO's barrier to burning among O on Rh (with 0.44 of a layer, against the measured 0.5), and the mean absolute error was 0.18 eV (20% of the mean size) in rev-vdW-DF2, 0.33 (37%) in r²SCAN+rVV10, 0.18 (21%) in optB88-vdW and 0.27 (30%) in RPBE. These are too few for a pass.", "A lower arrangement may exist. A fragment that is no step's reactant has seldom had such a start.", "Of 161 random states and tops on covered faces, a search twice as long from another seed found one lower by over 0.1 eV for 29 (18%), by 1.12 eV at most, and only a higher one for 25. It found one for 1 of the 2 that had none.", "In 14 random cases with no spin in the narrower cells, VASP's r²SCAN+rVV10 gave the saddles' heights over their two ends within 0.008 eV of this program's on average (1.0% of their mean size), and 0.04 eV at worst."], "search": "The learned potential PET-MAD relaxed 73 starts, and then 32 changes to the lowest. Another learned potential relaxed the lowest again. DFT relaxed 4 of the proposed structures.", "reaction": "2 NH3(g) → NH2NH* + 1.5 H2(g)", "its_energy_eV": {"covered": {"rev-vdW-DF2": 0.34, "r²SCAN+rVV10": 0.36, "optB88-vdW": 0.32, "RPBE": 1.79, "range": "1.47 eV, 209% of their mean size (0.04 eV without RPBE)", "signs": "agree"}, "clean": {"rev-vdW-DF2": -0.38, "r²SCAN+rVV10": -0.35, "optB88-vdW": -0.4, "RPBE": 0.56}}, "rise_from_the_clean_face_eV": {"rev-vdW-DF2": 0.72, "r²SCAN+rVV10": 0.71, "optB88-vdW": 0.72, "RPBE": 1.23, "range": "0.52 eV, 62% of their mean size (0.01 eV without RPBE)", "signs": "agree"}, "in_rev-vdW-DF2": {"bonded": "N to 2 Mo; N to 1 Mo", "bonded_on_the_clean_face": "N to 2 Mo; N to 1 Mo", "bonds_to_the_slab_Å": {"N1–Mo(s)": [2.13, 2.23], "N3–Mo(s)": [2.26]}, "own_bonds_Å": {"N1–H2": 1.03, "N1–N3": 1.46, "N3–H4": 1.03, "N3–H5": 1.03}, "bader_charge_e": -0.52, "bader_charges_e": {"N1": -0.83, "H2": 0.33, "N3": -0.74, "H4": 0.37, "H5": 0.35}, "work_function_eV": {"the_layer_alone": 3.34, "with_it": 3.21}, "wavenumbers_cm-1": "203 253 357 391 470 542 672 854 1017 1186 1283 1540 3253 3256 3341", "to_the_nearest_spectators_Å": ["H4–H(l) 1.71", "H5–H(l) 1.89", "H2–H(l) 2.84"], "structure_Å": "N1 0.00 0.00 1.60; H2 -0.06 0.61 2.43; N3 -0.11 -1.40 1.99; H4 -0.97 -1.55 2.54; H5 0.71 -1.71 2.54; Mo(s) -1.22 0.39 -0.10; Mo(s) 1.50 0.26 -0.02; Mo(s) -0.24 -2.27 -0.08; H(l) -2.48 -2.24 2.90; H(l) 2.18 -0.52 2.49; H(l) -0.68 3.36 2.81"}, "notes": ["Some of the clean face's values are from a cell of another width."], "run_times": ["a search for a fragment's layers with the learned potential PET-MAD (244 atoms): 8,285 s on 16 vCPUs (AMD EPYC).", "anneals by molecular dynamics, and relaxations with a learned potential, and not DFT (164 atoms): 132 s on one shared H100.", "relaxations with a learned potential, and not DFT, 2 runs (164 to 169 atoms): 2 s each on one shared H100.", "rev-vdW-DF2 relaxation of a slab in our DFT code, 8 runs (164 to 169 atoms): 255 to 925 s each on 16 vCPUs (AMD EPYC, Intel Xeon).", "a run of our DFT code that needed more memory, 2 runs (164 to 169 atoms): 320 to 347 s each on 16 vCPUs (AMD EPYC).", "rev-vdW-DF2 single point on a slab in our DFT code, with a search for lower electronic states, 2 runs (164 to 169 atoms): 299 to 380 s each on 32 vCPUs (AMD EPYC).", "a search for a fragment's poses with the learned potential PET-MAD (105 atoms): 200 s on 16 vCPUs (Intel Xeon).", "a search for a fragment's poses among spectators with the learned potential PET-MAD (169 atoms): 523 s on 16 vCPUs (AMD EPYC).", "rev-vdW-DF2 single point on a slab in our DFT code, with a search for lower electronic states, 2 runs (164 atoms): 218 to 1,869 s each on 16 vCPUs (Intel Xeon).", "r²SCAN+rVV10 single point on a slab in our DFT code, with a search for lower electronic states, 2 runs (164 to 169 atoms): 323 to 633 s each on 16 vCPUs (AMD EPYC, Intel Xeon).", "optB88-vdW single point on a slab in our DFT code, with a search for lower electronic states, 2 runs (164 to 169 atoms): 125 to 138 s each on 16 vCPUs (AMD EPYC).", "RPBE single point on a slab in our DFT code, with a search for lower electronic states, 2 runs (164 to 169 atoms): 115 to 348 s each on 16 vCPUs (AMD EPYC, Intel Xeon).", "rev-vdW-DF2 force constants of an adsorbate by finite differences in our DFT code (169 atoms): 1,267 s on 16 vCPUs (AMD EPYC)."]}